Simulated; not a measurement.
{"formula": "Rb2TcBrCl5", "space_group": "I4mm", "property": "magnetic ground state among collinear orders", "method": {"name": "r²SCAN+rVV10", "program": "dft", "known_error": "On insulators without a U in our tests, it told rightly whether a magnet has a net moment or is an antiferromagnet in 124 of 135, missed measured ordered moments by 0.4 μB on average, and gave an order to 9 of 22 that really have none. Its competing phases and elements may have used any of our builds. Put on one zero, their energies agreed within 0.13 meV per atom in nine of ten, but about one magnetic run in fifty ended in another state."}, "notes": ["The moments are spins alone, and a site's is that within a sphere whose radius is about 0.4 of its atom's shortest bond. That holds only a third to three quarters of a 4d or 5d ion's spin.", "A label such as Cl1 counts that element's sites, in the structure's order.", "Without a U, the gap in r²SCAN+rVV10 of a compound with moments on an open d shell can be several times too narrow."], "caution": "Some of these results are doubtful; see the notes after them.", "values": {"magnetic_order": "antiferromagnetic", "kind_of_order_is_decided_in_this_method": true, "net_moment_μB_per_formula_unit": 0.0, "site_moments_μB": {"Tc": [2.07, -2.07], "Cl1": [0.04, -0.04], "Cl2": [0.05, -0.05]}, "list_of_orders": [{"order": "the ground state's order (spins opposed in 2/3 of the Tc–Tc pairs at 7.05 Å)", "energy_meV_per_magnetic_atom": -11.1}, {"order": "spins opposed in half of the Tc–Tc pairs at 7.05 Å", "energy_meV_per_magnetic_atom": -7.6}, {"order": "parallel spins", "energy_meV_per_magnetic_atom": 0}, {"order": "no moments", "energy_meV_per_magnetic_atom": 1538}]}, "structure": {"cell": {"a": 7.058, "c": 9.954}, "sites": [["Rb", "4b", 0, 0.5, 0], ["Tc", "2a", 0, 0, 0.2509], ["Br", "2a", 0, 0, -0.0012], ["Cl", "2a", 0, 0, 0.4889], ["Cl", "8c", 0.2367, 0.2367, 0.2496]], "relaxed_in": "r²SCAN+rVV10", "starting_structure": "a calculated one from the Alexandria database"}, "ground_state": {"method": "r²SCAN+rVV10", "program": "dft", "energy_above_hull_meV_per_atom": 4}, "notes_on_the_results": {"notes": ["By their coarse meshes of k-points, the list's energies can be several meV off.", "Spins are opposed in 2/3 of the Tc–Tc pairs at 7.05 Å and in none at 9.95 Å. The spins form alternating (001) layers, 5.0 Å apart. With its spins parallel, the net moment is 3.00 μB per formula unit, which counts the spin outside the spheres too.", "This is the lowest state found from five collinear starts. The list's distances and energies, per Tc, are from rougher runs with fewer k-points, on the structure relaxed from parallel spins. With the full k-points, and relaxed only where that promised a gain, this state lies 11.1 meV per Tc below parallel spins. Relaxing this order promised next to no gain, so its structure is the one to which the parallel start relaxed. In the list, the state at +1538 is a metal."]}}